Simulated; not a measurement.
{"formula": "Ba6Rh2Te", "space_group": "P-31m", "property": "plasma frequency and Fermi velocity", "method": {"name": "r²SCAN", "program": "The DFT code and BoltzTraP2 26.3.1", "known_error": "In our tests on 28 metals, its plasma frequencies missed the measured ones by 13% in the median and were mostly too high, most of all in the magnets Fe and FeSn, at 1.7 and 2.6 times the measured."}, "notes": ["BoltzTraP2 interpolated the bands from 88 irreducible k-points. The sums over the Fermi surface are at 300 K, without spin–orbit coupling. The plasma frequency is Drude's, unscreened. All electrons are taken to have one mean free path λ, which isn't calculated. Correlations that make electrons heavier are left out.", "These are the figures of the magnetic order that is given, and can change much with that order.", "The remaining notes are on the crystal's structure and ground state.", "r²SCAN can give a metal moments that are too large, or that the real one lacks, and can choose the wrong order."], "values": {"plasma_frequency_eV": 1.68, "rms_fermi_velocity_1e5_m_per_s": 2.8, "resistivity_times_mean_free_path_1e-16_ohm_m2": 52.1, "lowest_plasma_frequency_eV": 1.58, "highest_plasma_frequency_eV": 1.87, "resistivity_times_mean_free_path_along_best_axis_1e-16_ohm_m2": 38.7, "resistivity_times_mean_free_path_along_worst_axis_1e-16_ohm_m2": 63.0, "spin_polarisation_of_current_percent": -2}, "structure": {"cell": {"a": 7.909, "c": 7.745}, "sites": [["Ba", "6k", 0.3542, 0, 0.2215], ["Rh", "2c", "1/3", "2/3", 0], ["Te", "1b", 0, 0, 0.5]], "relaxed_in": "r²SCAN", "starting_structure": "a calculated one from the Alexandria database"}, "ground_state": {"method": "r²SCAN", "program": "dft", "energy_above_hull_meV_per_atom": 86, "magnetic_order": "ferromagnetic"}, "notes_on_the_results": {"notes": ["The plasma frequency is 1.58 eV in the ab plane and 1.87 along c, with a root mean square of 1.68.", "The resistivity times λ is 63.0 × 10⁻¹⁶ Ω m² in the ab plane and 38.7 along c, with a harmonic mean of 52.1.", "The mean plasma frequency is 1.18 eV for the majority spin and 1.20 eV for the minority spin, which add in squares. In these sums the two spins have 0.34 and 0.30 states per eV and atom, with root-mean-square velocities of 2.70 and 2.91 × 10⁵ m/s. With one relaxation time, the current's spin polarisation is 2%, in favour of the minority spin."]}, "run_times": {"this_property": ["r²SCAN single point with band energies, 3 runs (9 atoms, 7×7×7 k-mesh, spin-polarised): from 25 s (bands at 34 k-points) to 60 s (bands at 320 k-points) on 16 vCPUs (AMD EPYC), summing to 2.0 min.", "BoltzTraP2, band interpolation and Boltzmann transport, 2 runs (9 atoms, 10 bands): 3 s (34 irreducible k-points) and 3 s (88 irreducible k-points) on 4 vCPUs (AMD EPYC).", "Together these used 33 vCPU-minutes."]}}